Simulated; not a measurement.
{"formula": "NaGe3P3", "space_group": "Pmc2_1", "property": "surface energy and band edges", "of": {"face": "(0 2 1)", "terminations": ["Na (out of NaP), with GeP (out of GeP3) at 1.64 Å and GeP at 2.29 Å beneath it as cut", "2 P (out of GeP3), with P at 0.20 Å, Ge at 0.85 Å, Ge at 1.15 Å, Ge at 1.26 Å, P (out of NaP) at 1.58 Å and NaGe at 1.74 Å beneath it as cut"]}, "method": {"name": "r²SCAN on a slab", "program": "dft"}, "notes": ["The cut isn't flat, but goes round some atoms.", "The cut breaks 12.2 Na–P (2.98 to 3.14 Å) and 1.2 Ge–P (2.36 Å) bonds per nm², for the two new faces together.", "The slab's two sides differ, so its energy and stress are their means, and any pair of numbers is in the order of the terminations.", "The slab is bare and stoichiometric. A learned potential (PET-OMat) chose its cut.", "The remaining notes are on the crystal's structure and ground state.", "The gap in r²SCAN is typically 20 to 30% too narrow, by our tests."], "caution": "Some of these results are doubtful; see the notes after them.", "values": {"mean_surface_energy_J_per_m2": null, "ionisation_energy_eV": null, "electron_affinity_eV": null}, "structure": {"cell": {"a": 3.63, "b": 8.412, "c": 10.444}, "sites": [["Na", "2a", 0, 0.1345, 0], ["Ge", "2a", 0, 0.2053, 0.2854], ["Ge", "2a", 0, 0.502, 0.8508], ["Ge", "2b", 0.5, 0.317, 0.5853], ["P", "2a", 0, 0.2725, 0.7209], ["P", "2b", 0.5, 0.129, 0.4226], ["P", "2b", 0.5, 0.434, 0.9875]], "relaxed_in": "r²SCAN", "starting_structure": "a measured one from the Crystallography Open Database", "slab": {"atoms": 70, "thickness_A": 19.5, "surface_cell": {"a": 3.63, "b": 22.52, "gamma": 90.0}}}, "ground_state": {"method": "r²SCAN", "program": "dft", "energy_above_hull_meV_per_atom": 0, "magnetic_order": "none"}, "notes_on_the_results": {"notes": ["As cut, the slab seems to have an electric field inside, from a polar cut or from charge that passes between its sides, and it wasn't relaxed. Another termination of this face needn't have one. Such a field tilts a slab's levels, and makes its energy depend on its thickness. So its figures are unreliable, and none is given as a value."], "on_the_method": {"known_error": "None applies, since it gives no value."}}, "run_times": {"this_property": ["The learned potential PET-OMat, first guess at the structure, which DFT may not use (14 atoms): 11 s on 4 vCPUs (Intel Xeon).", "The learned potential PET-OMat, screening and relaxations of candidate slabs, 4 runs (at most 128 atoms): from 2.0 min (1 face) to 5.7 min (12 faces) on 16 vCPUs, summing to 12 min.", "r²SCAN relaxation in a fixed cell (28 atoms, 10 k-points, cell with vacuum, 7 steps): 2.0 min on 4 vCPUs (Intel Xeon Platinum 8175M).", "r²SCAN relaxation in a fixed cell, 6 runs (cell with vacuum): from 44 s (42 atoms, 10 k-points, 6 steps) to 3.7 min (84 atoms, 9 k-points, 9 steps) on 16 vCPUs (Intel Xeon), summing to 11 min.", "r²SCAN single point, 8 runs: from 15 s (14 atoms, 42 k-points) to 68 s (28 atoms, 12 k-points, cell with vacuum) on 4 vCPUs, summing to 4.7 min.", "r²SCAN single point, 17 runs: from 20 s (42 atoms, 12 k-points, cell with vacuum) to 5.3 min (84 atoms, 40 k-points, cell with vacuum) on 16 vCPUs (Intel Xeon), summing to 29 min.", "r²SCAN single point with band energies, 2 runs (12 k-points, cell with vacuum): 71 s (42 atoms, bands at 21 k-points) and 4.9 min (84 atoms, bands at 12 k-points) on 16 vCPUs (Intel Xeon).", "r²SCAN single point with band energies, 2 runs (14 atoms, bands at 1 k-point): 11 s (30 k-points) and 15 s (48 k-points) on 4 vCPUs (Intel Xeon).", "HSE06 single point with band energies (14 atoms, 48 k-points, bands at 2 k-points): 24 s on 16 vCPUs (AMD EPYC).", "HSE06 single point, 3 runs (cell with vacuum): from 84 s (28 atoms, 8 k-points) to 4.3 min (56 atoms, 4 k-points) on 16 vCPUs (Intel Xeon), summing to 9.4 min.", "Together these used 18 vCPU-hours.", "These runs were for 6 cuts of its faces together."]}}